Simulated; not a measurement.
{"formula": "Ca2CeThAs4", "space_group": "P2/m", "property": "band gap", "method": {"name": "HSE06, without phonons or spin–orbit coupling, but for the values that name the coupling", "program": "dft", "known_error": "In our three tests on gaps that end in an empty f level, HSE06 without spin–orbit coupling lay 0 to 1.1 eV above the measured optical gap."}, "notes": ["The change that spin–orbit coupling makes to the gap is from HSE06 made self-consistent with it.", "Coordinates of k are in the reciprocal axes of the conventional cell.", "The remaining notes are on the crystal's structure and ground state.", "r²SCAN leaves the 4f electron of trivalent Ce at the Fermi level, which can make an insulator a metal. A partly filled 4f shell has several states in r²SCAN, and a calculation can end in one that is up to 0.1 eV per atom above the lowest."], "caution": "The crystal's structure or ground state is in some doubt; see the notes after the results.", "structure": {"cell": {"a": 7.257, "b": 4.256, "c": 7.369, "beta": 109.79}, "sites": [["Ca", "1a", 0, 0, 0], ["Ca", "1f", 0, 0.5, 0.5], ["Ce", "1e", 0.5, 0.5, 0], ["Th", "1g", 0.5, 0, 0.5], ["As", "2m", 0.2632, 0, 0.7581], ["As", "2n", 0.2599, 0.5, 0.2498]], "relaxed_in": "r²SCAN+rVV10", "starting_structure": "a calculated one from the Alexandria database"}, "values": {"band_gap_eV": 0.86, "gap_type": "direct", "valence_top_at": "Γ", "conduction_bottom_at": "Γ", "least_direct_gap_eV": 0.86, "band_gap_with_spin_orbit_eV": 0.77, "gap_type_with_spin_orbit": "indirect, but nearly direct", "least_direct_gap_with_spin_orbit_eV": 0.78}, "ground_state": {"method": "r²SCAN+rVV10", "program": "dft", "energy_above_hull_meV_per_atom": 1, "band_gap_eV": 0.65, "band_gap_with_spin_orbit_eV": 0.55, "magnetic_order": "none"}, "notes_on_the_results": {"notes": ["The conduction bands are as low at the zone-boundary point k = (0.5, 0.5, −0.5), to within 0.01 eV.", "The remaining notes are on the crystal's structure and ground state.", "Its Ce comes out tetravalent, with no moment, which is doubtful in a compound without N, O, F or Cl: in our tests Ce was trivalent in all 30 such compounds that had a gap and a measured structure, though most of their formulas ask for that. So the real crystal, if it exists, may have moments on Ce, and then a narrower gap or none, whatever the method's usual error."]}, "run_times": {"this_property": ["HSE06 single point with band energies (8 atoms, 80 k-points, bands at 6 k-points): 2.3 min on 16 vCPUs (AMD EPYC).", "HSE06 single point (8 atoms, 16 k-points): 47 s on 16 vCPUs (Intel Xeon).", "HSE06+SOC single point (8 atoms, 16 k-points): 2.9 min on 16 vCPUs (AMD EPYC).", "Together these used 96 vCPU-minutes."]}}